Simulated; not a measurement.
{"formula": "Li2Ta4O11", "space_group": "R-3c", "property": "electric field gradients and quadrupole couplings", "method": {"name": "r²SCAN", "program": "dft", "known_error": "In our tests on 74 crystals, 83 quadrupole couplings of various elements lay typically 10% from the measured ones, and within 25% four times in five, though small ones can be far off."}, "notes": ["The gradients are for atoms at rest. Vzz is the tensor's principal value of largest size. A coupling is the size of eQVzz/h, for the isotope's tabulated quadrupole moment Q (Stone, IAEA, INDC(NDS)-0833, 2021). A site's number counts its element's sites in the structure's order.", "Spin–orbit coupling is left out, which can move the gradients at and beside Ta. In our tests it moved some heavy elements' by next to nothing, and Bi's in Bi₂Se₃ by over half.", "The remaining notes are on the crystal's structure and ground state.", "In a wide-gap oxide of Ti, V, Nb, Ta, Mo or W, the gap in r²SCAN is typically 0 to 15% below the measured edge of absorption, by our tests.", "With spin–orbit coupling a gap in r²SCAN is usually too narrow, so it needn't be nearer the real one than the gap without."], "values": {"sites": {"Li": {"Vzz_1e21_V_per_m2": 0.075, "asymmetry": 0.0, "Vzz_axis": "along c (towards a neighbouring O)", "isotope": "7Li", "quadrupole_coupling_size_MHz": 0.073, "highest_NQR_line_MHz": 0.036}, "Ta1": {"Vzz_1e21_V_per_m2": 2.1, "asymmetry": 0.0, "isotope": "181Ta", "quadrupole_coupling_size_MHz": 161, "highest_NQR_line_MHz": 34.5}, "Ta2": {"Vzz_1e21_V_per_m2": 28.5, "asymmetry": 0.33, "isotope": "181Ta", "quadrupole_coupling_size_MHz": 2186, "highest_NQR_line_MHz": 463}, "O1": {"Vzz_1e21_V_per_m2": -2.38, "asymmetry": 0.0, "isotope": "17O", "quadrupole_coupling_size_MHz": 1.48, "highest_NQR_line_MHz": 0.443}, "O2": {"Vzz_1e21_V_per_m2": 2.74, "asymmetry": 0.08, "isotope": "17O", "quadrupole_coupling_size_MHz": 1.7, "highest_NQR_line_MHz": 0.508}, "O3": {"Vzz_1e21_V_per_m2": -2.0, "asymmetry": 0.59, "isotope": "17O", "quadrupole_coupling_size_MHz": 1.24, "highest_NQR_line_MHz": 0.35}}}, "structure": {"cell": {"a": 6.219, "c": 36.579}, "sites": [["Li", "12c", 0, 0, 0.1476], ["Ta", "6b", 0, 0, 0], ["Ta", "18e", 0.3586, 0, 0.25], ["O", "12c", 0, 0, 0.0933], ["O", "18e", 0.756, 0, 0.25], ["O", "36f", 0.0575, 0.2872, 0.531]], "relaxed_in": "r²SCAN", "starting_structure": "a calculated one from the Materials Project"}, "ground_state": {"method": "r²SCAN", "program": "dft", "energy_above_hull_meV_per_atom": 31, "magnetic_order": "none"}, "run_times": {"this_property": ["r²SCAN single point with electric field gradients (34 atoms, 100 k-points): 9 s on 16 vCPUs (AMD EPYC)."]}}